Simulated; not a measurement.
{"formula": "SrZnAsO", "space_group": "P-3m1", "property": "large polarons", "method": {"name": "r²SCAN, by Fröhlich's model and Feynman's solution of it, from the band masses, the Born charges and the vibrations at Γ", "program": "dft", "known_error": "In our tests on six simple semiconductors and halides, the electrons' coupling lay within 20% of the value that follows from measurements in five (listed by Devreese, arXiv:cond-mat/0004497) and was half of it in CuCl (whose measured phonon we took from memory), and holes, edges of d or f bands and compounds of Pb, Bi or Po weren't tested."}, "notes": ["Spin–orbit coupling is left out. Where an edge is made of the levels of As, other than s levels, it can change that carrier's mass severalfold, and the other values change with the mass.", "Masses are in electron masses, at the polar phonons' energy from each band edge, and α is the Fröhlich coupling. The model leaves out short-range forces, which can trap a carrier whatever its α.", "The remaining notes are on the crystal's structure and ground state.", "The gap of an oxide of Zn, Cd, In or tetravalent Sn in r²SCAN is often half the real one."], "caution": "Some of these results are doubtful; see the notes after them.", "values": {"electron_frohlich_coupling": 0.54, "electron_polaron_binding_meV": 25, "electron_polaron_mass_m_e": 0.18, "hole_frohlich_coupling": 0.999, "hole_polaron_binding_meV": 47, "hole_polaron_mass_m_e": 0.61, "mean_longitudinal_polar_phonon_meV": 44}, "structure": {"cell": {"a": 4.259, "c": 10.001}, "sites": [["Sr", "2d", "1/3", "2/3", 0.1316], ["Zn", "2d", "1/3", "2/3", 0.6728], ["As", "2c", 0, 0, 0.3779], ["O", "2d", "1/3", "2/3", 0.8837]], "relaxed_in": "r²SCAN", "starting_structure": "a calculated one from the Alexandria database"}, "ground_state": {"method": "r²SCAN", "program": "dft", "energy_above_hull_meV_per_atom": 23, "magnetic_order": "none"}, "notes_on_the_results": {"notes": ["ε∞ is 6.96 and ε₀ is 12.2, and 1/ε∞ − 1/ε₀, as a mean over directions, is 0.0626. The longitudinal polar modes that screen most lie between 27 and 59 meV.", "Electrons, at Γ: the conductivity mass is 0.16, and α uses ⟨√m⟩² = 0.20. Summed over the polar modes, α is 0.54, and with a mean phonon of 46 meV the length √(ħ/2mω) is 20.2 Å. The polaron is bound by 25.0 meV, and its mass is 0.18. With the band's anisotropy, the coupling adds to the polaron's mass, to first order, as α = 0.67 would in a round band. By direction and band, the masses run from about 0.11 to 1.7 or more, so one mass stands for them only roughly. Another valley at A, 0.08 eV further from the gap, is left out.", "Holes, at Γ: the conductivity mass is 0.47, and α uses ⟨√m⟩² = 0.67, over 2 bands. Summed over the polar modes, α is 1.00, and with a mean phonon of 46 meV the length √(ħ/2mω) is 11.1 Å. The polaron is bound by 47.0 meV, and its mass is 0.61. With the band's anisotropy, the coupling adds to the polaron's mass, to first order, as α = 1.40 would in a round band. By direction and band, the masses run from about 0.13 to 63 or more, so one mass stands for them only roughly. The band is no ellipsoid, and by a rough estimate its warping could change the polaron's mass by a tenth to a fifth.", "Each band within 0.12 eV of an edge is calculated out to 0.4 Å⁻¹ from it, and interpolated smoothly between the calculated directions. The conductivity mass is from the carriers' mean squared speed in those bands, by Boltzmann's weights. Their kT is set to two fifths of the phonons' energy, so that a parabolic band's current would be carried at that energy.", "For the coupling and the range of masses, a band is taken as a parabola in each direction, which understates α and the polaron's mass where it flattens further out. Where it doesn't reach the phonons' energy, the parabola is fitted where it comes nearest to that, and is rough. In the coupling, a split-off band counts by its Boltzmann factor at 300 K, or is left out if it's over 0.04 eV away and flat in some direction. A polaron's mass is the conductivity mass times the factor that Feynman's whole solution gives for the ellipsoid that best fits its band.", "With so narrow a calculated gap, ε∞ and a light band's mass can be far off, and the polarons' values with them."]}, "run_times": {"this_property": ["r²SCAN DFPT Γ-point phonons, permittivity and Born charges with their ground state (8 atoms, 243 k-points, further k-points of its own for the field's response): 1.9 min on 16 vCPUs (Intel Xeon).", "r²SCAN single point with band energies, 3 runs (8 atoms, 144 k-points): from 18 s (bands at 3 k-points) to 36 s (bands at 56 k-points) on 4 vCPUs (Intel Xeon), summing to 72 s.", "r²SCAN single point with band energies (8 atoms, 144 k-points, bands at 169 k-points): 42 s on 4 vCPUs (Intel Xeon).", "Together these used 38 vCPU-minutes."]}}